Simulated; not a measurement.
{"formula": "C10H16BrCuN4Se2", "space_group": "C2/c", "property": "spin–orbit splittings at the band edges", "method": {"name": "r²SCAN with spin–orbit coupling", "program": "dft", "known_error": "In our tests on 11 semiconductors with no atom heavier than tellurium, r²SCAN's split-off energies were typically 5% under the measured ones (in Carrier and Wei, arXiv:cond-mat/0403409), while its gaps are usually too narrow, and its spin splittings have had only one test against measurement (Sakano et al., arXiv:1205.3005)."}, "notes": ["The bands, and so the gap, were made self-consistent with spin–orbit coupling, with no atom moved.", "The crystal has an inversion, which with time reversal keeps every level twofold, so no band's spins are split.", "Coordinates of k are in the reciprocal axes of the conventional cell.", "The remaining notes are on the crystal's structure and ground state.", "r²SCAN binds monovalent Cu in halides too weakly against divalent Cu and the metal, by 0.3 to 0.5 eV for each Cu atom in our tests against measurement. So it makes the real CuCl, CuBr and CuI unstable, and halides with less Cu too stable.", "r²SCAN+rVV10 puts Cu's and Ag's filled d levels too high, so such a compound's gap is typically 0.6 to 1.1 eV too narrow, and can close."], "structure": {"cell": {"a": 9.991, "b": 10.302, "c": 14.516, "beta": 99.72}, "sites": [["N", "8f", 0.0068, 0.0947, 0.1379], ["N", "8f", 0.2069, 0.0686, 0.4168], ["H", "8f", -0.0032, 0.3008, 0.3379], ["H", "8f", 0.0868, 0.4554, 0.5822], ["H", "8f", 0.1367, 0.46, 0.4693], ["H", "8f", 0.165, -0.0081, 0.219], ["H", "8f", 0.1951, 0.0388, 0.1067], ["H", "8f", 0.1733, 0.4063, 0.0471], ["H", "8f", 0.2001, 0.1576, 0.1953], ["H", "8f", 0.2715, 0.2658, 0.4054], ["Cu", "4e", 0, 0.7607, 0.25], ["C", "8f", 0.0533, 0.2148, 0.3626], ["C", "8f", 0.0874, 0.0044, 0.395], ["C", "8f", 0.1505, 0.069, 0.1667], ["C", "8f", 0.1638, 0.5116, 0.0426], ["C", "8f", 0.1874, 0.1986, 0.3961], ["Se", "8f", 0.0598, 0.1744, 0.9038], ["Br", "4e", 0, 0.5277, 0.25]], "relaxed_in": "r²SCAN+rVV10", "starting_structure": "a measured one from the Crystallography Open Database"}, "values": {"r²SCAN_gap_without_the_coupling_eV": 3.14, "r²SCAN_gap_with_the_coupling_eV": 3.12, "valence_top_at": "zone-boundary point k = (0.5, 0.5, 0)", "conduction_bottom_at": "zone-boundary point k = (0.5, 0.5, 0)", "valence_spin_splitting_meV": 0, "valence_spin_splitting_coefficient_α_eV_Å": 0, "conduction_spin_splitting_meV": 0, "conduction_spin_splitting_coefficient_α_eV_Å": 0}, "ground_state": {"method": "r²SCAN+rVV10", "program": "dft", "energy_above_hull_meV_per_atom": 188, "magnetic_order": "none"}, "notes_on_the_results": {"notes": ["Without the coupling, neither edge is a threefold level that lies clear of the other bands, so no split-off energy is given.", "The remaining notes are on the crystal's structure and ground state.", "Its volume ends 5% smaller than in the measured structure from which it began. The calculation leaves out thermal and zero-point expansion."]}, "run_times": {"this_property": ["r²SCAN single point, 2 runs (68 atoms): 12 s (16 k-points) and 31 s (60 k-points) on 16 vCPUs (Intel Xeon).", "r²SCAN single point with band energies, 3 runs (68 atoms, 16 k-points): from 16 s (bands at 15 k-points) to 42 s (bands at 51 k-points) on 16 vCPUs (Intel Xeon), summing to 92 s.", "r²SCAN+SOC single point with band energies (68 atoms, 16 k-points, with a search for the band edges over many further k-points): 46 s on 16 vCPUs (Intel Xeon).", "Together these used 48 vCPU-minutes."]}}